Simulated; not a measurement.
{"film": "amorphous In–Zn oxide (In:Zn = 1:5)", "defect": "one H in an oxygen vacancy", "method": "Plane-wave PAW DFT in VASP 6.6.1, with the potentials In_d, Ga_d_GW, Zn, O and H, at 450 eV, in a periodic amorphous cell of about 72 metal atoms, made self-consistent at the one k-point (¼, ¼, ¼). Each run begins with a rough one in PBEsol, which in a charged cell gives a BRMIX warning, as it starts from neutral atoms. Every run is a single point at a structure that r²SCAN relaxed in our DFT code, in a cell that a learned potential had quenched. A defect's structure is a minimum from a search about one site. It needn't be the lowest there, nor its charge the stable one. The cell has one defect for about 100 O, and a uniform background cancels any charge. Its O are matched to the perfect film's by the least movement, which also names any vacant site, and a distance from the defect is from the nearest of that site and its H. r²SCAN and LAK are meta-GGAs, and HSE06 is a screened hybrid. A hyperfine coupling, as ESR or ENDOR sees it, is between the cell's one unpaired electron and a nucleus, with the atoms at rest, scalar relativity and no spin–orbit coupling. It has an isotropic (Fermi contact) part and a dipolar one, and its principal values include both. The core's polarisation is included for O, and left out for the metals. The nuclear g-factors are 5.586 for ¹H, −0.758 for ¹⁷O, 1.231 for ¹¹⁵In, 1.344 for ⁶⁹Ga and 0.350 for ⁶⁷Zn, from PySCF's table. An atom's spin is that within its own sphere, so the atoms' spins add up to less than one, and H's small sphere holds only about 37% of a neutral H atom's. The spread is the share of the atoms over which the spin lies, by the participation ratio of their spins' sizes. The pattern's standard deviation is that in field of all the ESR lines together, resolved splittings included, from the couplings of all the cell's In, Ga and H, taken as those isotopes, over all directions, at a g of 2 and in a much greater field. It isn't one line's width, and where one nucleus gives most of it, ESR may see separate lines. In, Ga and Zn count as bonded to O within 2.65, 2.35 and 2.5 Å, and to H within 2.45, 2.2 and 2.25, and H to O within 1.3. Sites with no such form, which can be most of them, give no value. Two sites that lead to one form count once, and a quantity is over those that have it in all its methods.", "film's_making": "The film is modelled by 6 cubic, periodic and stoichiometric cells of 150 atoms, with no surface and no hydrogen of their own. A learned potential cooled each from a melt, at 30 K/ps from 1,900 to 700 K, at no pressure. Most compositions were cooled more slowly, but those like this one then tend to crystallise. 2 more of this film's cells were dropped for beginning to crystallise. r²SCAN relaxed the cells to zero pressure, though a cube keeps a shear stress of about 1 GPa, and aged them: it put a vacancy (neutral, and +2) or a proton at each O, or a hydride beside each metal atom, relaxed, undid that and relaxed again, and kept any form that was over 0.04 eV lower with no O–O or metal–metal bond. A wider search can still find lower ones. A sputtered or ALD film isn't made so, and its structure may differ.", "known_errors": "Such a form is almost never the stable one, and many sites have none. Of about 2,100, 99% lay over the mean of the two neighbouring charges in HSE06, and a neutral H atom by 1.7 to 3.2 eV. In eight small radicals in r²SCAN, each element's largest principal values were on average within 3% of those of PySCF with all electrons. In another, whose spin lies in a p orbital of O, r²SCAN's isotropic part there was 50% too large, and HSE06's 4%. At a Zn with spin in its d shell, the core's term that is left out can exceed the isotropic coupling. In six defects' cells in r²SCAN, four k-points moved the largest isotropic coupling by at most 3%, though in three the gap closed, so a larger cell, which wasn't tried, might not hold the electron so. LAK's and HSE06's values are at r²SCAN's structure, and would differ at their own. No second code has repeated a film.", "lab_check": "Against the largest principal values at ten nuclei, of interstitial Zn in ZnSe, H in CaF₂, muonium in MgO and the radicals ZnH, GaO and InO, HSE06's median miss was 5%, with eight within 30%, which passes our bars of 15% and three quarters. r²SCAN's was 5%, and LAK's 6%. But the only Ga and In among them, in GaO and InO, were 46 and 68% too small in HSE06, 30 and 44% in r²SCAN, and 10 and 12% in LAK. We found no measured coupling of a vacancy, or in a film.", "summary_of": "Hyperfine couplings", "density_g/cm³": 5.92, "cells": 4, "the standard deviation of the whole ESR pattern at charge 0 (with one electron trapped on metals), in mT": {"values": 9, "how_many_of_those_are_of_a_form_that": {"is shallow in r²SCAN, and may ionise in a larger cell": 6, "is a separate and much higher structure": 1, "lies over another that a wider search found at its site": 1, "relaxes to another structure in HSE06": 1}, "mean": {"r²SCAN": 215.6, "LAK": 223.7, "HSE06": 237.7}, "standard_deviation": {"r²SCAN": 213.5, "LAK": 227.8, "HSE06": 234.0}, "most": {"r²SCAN": 640.2, "LAK": 671.2, "HSE06": 692.2}}, "¹H's isotropic coupling at an H that isn't a hydroxyl's at charge 0 (with one electron trapped on metals), in MHz": {"values": 9, "how_many_of_those_are_of_a_form_that": {"is shallow in r²SCAN, and may ionise in a larger cell": 6, "is a separate and much higher structure": 1, "lies over another that a wider search found at its site": 1, "relaxes to another structure in HSE06": 1}, "mean": {"r²SCAN": 65, "LAK": 59, "HSE06": 56}, "standard_deviation": {"r²SCAN": 44, "LAK": 40, "HSE06": 42}, "least": {"r²SCAN": 3, "LAK": 2, "HSE06": 2}}, "¹¹⁵In's isotropic coupling at the metal with the most spin at charge 0 (with one electron trapped on metals), in MHz": {"values": 6, "how_many_of_those_are_of_a_form_that": {"is shallow in r²SCAN, and may ionise in a larger cell": 4, "is a separate and much higher structure": 1, "lies over another that a wider search found at its site": 1, "relaxes to another structure in HSE06": 1}, "mean": {"r²SCAN": 3093, "LAK": 3227, "HSE06": 3426}, "standard_deviation": {"r²SCAN": 1834, "LAK": 1979, "HSE06": 1965}, "least": {"r²SCAN": 1024, "LAK": 1024, "HSE06": 1189}, "most": {"r²SCAN": 6238, "LAK": 6540, "HSE06": 6745}}}